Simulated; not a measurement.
{"formula": "La6CoAs2", "space_group": "Pmc2_1", "property": "Bader charges", "method": {"name": "r²SCAN+rVV10, with Bader's analysis of the density", "program": "our DFT code", "known_error": "In our tests on over 100 crystals, our DFT code's and VASP's mean charges of an element differed by 0.01 e in the median, and by about 0.3 e at most, in perchlorates, where our DFT code's match a calculation with all the electrons."}, "notes": ["Sites are numbered by element in the order of the structure's list, and are given only where an element's atoms differ by 0.05 e or more.", "A Bader charge is not an oxidation state: in a salt it's usually smaller, and in an alloy it also counts how the atoms share the space.", "Our own script averages the atoms' charges, and gives any maximum of the density on a bond between two like atoms of a non-metal or metalloid to those atoms.", "The remaining notes are on the crystal's structure and ground state.", "r²SCAN puts the magnetic metals Cr, Fe and Co too low in energy beside many of their compounds, so one that has been made can seem unstable, most of all where that element is among its competing phases.", "r²SCAN+rVV10 can give a metal moments that are too large, or that the real one lacks, and can choose the wrong order."], "caution": "Some of these results are doubtful; see the notes after them.", "structure": {"cell": {"a": 4.274, "b": 14.391, "c": 8.08}, "sites": [["La", "2a", 0, 0.0302, 0], ["La", "2a", 0, 0.2494, 0.3403], ["La", "2a", 0, 0.4674, 0.9827], ["La", "2b", 0.5, 0.1333, 0.6665], ["La", "2b", 0.5, 0.2502, 0.0028], ["La", "2b", 0.5, 0.3741, 0.6493], ["Co", "2a", 0, 0.2555, 0.7144], ["As", "2b", 0.5, 0.0837, 0.2808], ["As", "2b", 0.5, 0.4138, 0.265]], "relaxed_in": "r²SCAN+rVV10", "starting_structure": "a calculated one from the Alexandria database"}, "values": {"mean_charges_e": null}, "ground_state": {"method": "r²SCAN+rVV10", "program": "our DFT code", "energy_above_hull_meV_per_atom": 70, "magnetic_order": "antiferromagnetic"}, "notes_on_the_results": {"notes": ["A run for this analysis departs from the ground state's: a moment differs by 0.73 μB. So one of the two isn't converged, or they are in different states. For that reason its figures, which follow, don't count as the crystal's values.", "Bader charges, in e, as each element's mean: La +0.87, Co −1.65 and As −1.79.", "Where an element's atoms differ, their charges by site are: La1 +1.03, La2 +1.08, La3 +1.00, La4 +0.71, La5 +0.66 and La6 +0.75.", "The atoms' regions have mean volumes, in Å³, of: La 26.6, Co 25.3 and As 31.8.", "The remaining notes are on the crystal's structure and ground state.", "The crystal's relaxation began in space group P-62m with 9 atoms in the primitive cell, and didn't keep that symmetry.", "Against the structure on which the magnetic orders were first compared, the lowest one's relaxation strains the crystal by up to 1.5% and shifts atoms by up to 0.44 Å."]}, "run_times": {"this_property": ["Our DFT code, r²SCAN+rVV10 single point with Bader charges (36 atoms, 144 k-points, spin-polarised): 34 min on 32 vCPUs (Intel Xeon).", "Our DFT code, r²SCAN+rVV10 single point with Bader charges (36 atoms, 144 k-points, spin-polarised): 41 min on 16 vCPUs (AMD EPYC).", "Together these used 29 vCPU-hours."]}}